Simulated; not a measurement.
{"formula": "Ag2CuTaTe4", "space_group": "P-42m", "property": "surface energy and band edges", "of": {"face": "(1 0 0)", "termination": "half a plane of Ag, with 2 Te at 1.63 Å beneath it as cut"}, "method": {"name": "r²SCAN+rVV10 on a slab, with HSE06 for the band edges that are marked so", "program": "dft", "known_error": "In our tests on ten faces, ionisation energies were on average 0.4 eV off in HSE06 and 0.8 in r²SCAN, and up to 1.1 and 1.7 too low (MgO), and seven faces' affinities 0.3 and 0.4 eV off on average, and up to 0.9 and 1.2; the surface energy is untested."}, "notes": ["The cut leaves half of one plane on each side, and a face that ends in a whole plane can have very different values.", "The cut breaks 5.3 Ag–Te (2.75 Å) bonds per nm², besides 2.7 Ag–Ta (3.15 Å) contacts, for the two new faces together.", "The slab is bare and stoichiometric. A learned potential (PET-OMat) chose its cut and starting positions, from which r²SCAN+rVV10 relaxed it, with its middle held. A reconstruction may have been missed.", "The values leave out spin–orbit coupling.", "The remaining notes are on the crystal's structure and ground state.", "r²SCAN+rVV10 puts Cu's and Ag's filled d levels too high, so such a compound's gap is typically 0.6 to 1.1 eV too narrow, and can close."], "caution": "Some of these results are doubtful; see the notes after them.", "values": {"surface_energy_J_per_m2": 0.44, "ionisation_energy_eV": 4.33, "electron_affinity_eV": 3.05, "ionisation_energy_hse06_eV": 4.54, "electron_affinity_hse06_eV": 2.79, "gap_at_face_eV": 1.29, "tensile_surface_stress_averaged_over_directions_N_per_m": 0.1, "outer_atoms_move_out_from_slab_middle_A": {"Ag": -0.28}}, "structure": {"cell": {"a": 6.309, "c": 5.967}, "sites": [["Ag", "2e", 0.5, 0, 0], ["Cu", "1b", 0.5, 0.5, 0.5], ["Ta", "1d", 0.5, 0.5, 0], ["Te", "4n", 0.2587, 0.2587, 0.2683]], "relaxed_in": "r²SCAN+rVV10", "starting_structure": "a calculated one, made by putting other elements into a structure from the Materials Project or the Crystallography Open Database and relaxing it with the learned potential PET-OMat", "slab": {"atoms": 48, "thickness_A": 18.9, "surface_cell": {"a": 8.68, "b": 8.68, "gamma": 86.8}}}, "ground_state": {"method": "r²SCAN+rVV10", "program": "dft", "energy_above_hull_meV_per_atom": 0, "magnetic_order": "none"}, "notes_on_the_results": {"notes": ["Another cut of this face, which the learned potential puts about as low or lower, wasn't calculated to the end or failed a check."]}, "run_times": {"this_property": ["The learned potential PET-OMat, first guess at the structure, which DFT may not use (8 atoms): 11 s on 4 vCPUs (AMD EPYC).", "The learned potential PET-OMat, screening and relaxations of candidate slabs, 3 runs (at most 128 atoms): from 61 s (1 face) to 5.0 min (12 faces) on 16 vCPUs (AMD EPYC), summing to 7.8 min.", "r²SCAN+rVV10 single point, 9 runs: from 14 s (8 atoms, 891 k-points) to 1.9 min (24 atoms, 90 k-points, cell with vacuum) on 16 vCPUs, summing to 6.7 min.", "r²SCAN+rVV10 single point, 11 runs: from 11 s (8 atoms, 4×4×4 k-mesh) to 78 s (8 atoms, 990 k-points) on 4 vCPUs, summing to 7.4 min.", "r²SCAN+rVV10 relaxation in a fixed cell, 3 runs (cell with vacuum): from 56 s (24 atoms, 6 k-points, 7 steps) to 1.8 min (48 atoms, 4 k-points, 5 steps) on 4 vCPUs, summing to 4.4 min.", "r²SCAN+rVV10 relaxation in a fixed cell, 3 runs (cell with vacuum): from 38 s (48 atoms, 4 k-points, 4 steps) to 41 s (40 atoms, 6 k-points, 4 steps) on 16 vCPUs (AMD EPYC), summing to 2.0 min.", "r²SCAN+rVV10 single point with band energies, 3 runs (cell with vacuum): from 63 s (48 atoms, 9 k-points, bands at 13 k-points) to 2.3 min (40 atoms, 12 k-points, bands at 29 k-points) on 16 vCPUs (AMD EPYC), summing to 4.5 min.", "r²SCAN+rVV10 single point with band energies, 2 runs (8 atoms, bands at 1 k-point): 10 s (54 k-points) and 10 s (36 k-points) on 4 vCPUs (AMD EPYC).", "HSE06 single point with band energies, 2 runs (8 atoms, 54 k-points): 17 s (bands at 1 k-point) and 21 s (bands at 7 k-points) on 16 vCPUs (AMD EPYC).", "HSE06 single point, 3 runs (cell with vacuum): from 71 s (32 atoms, 4 k-points) to 2.1 min (48 atoms, 4 k-points) on 16 vCPUs, summing to 4.6 min.", "Together these used 7.8 vCPU-hours.", "These runs were for 5 cuts of its faces together."]}}